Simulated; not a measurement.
{"fragment": "Cl", "formula": "Cl", "covered_by": "N*, 9 in the cell, or 7.2 a nm²", "face": "tetragonal WSi₂(112)", "about": "Part of a network of reactions for the thermal atomic layer deposition of WSi2 on itself. The slab was cut from the crystal at rev-vdW-DF2's lattice (a = 3.226, c = 7.858 Å), and is 8.4 Å thick, with its lowest 57% of atoms held and Si outermost. In rev-vdW-DF2 it had the lowest surface energy of 19 endings of 9 low-index faces that aren't polar, each in its smallest cell, at chemical potentials midway between those of the film's equilibria with its two neighbouring solids. In rev-vdW-DF2's tests of this slab with Cl, CO and an adatom, a finer k-mesh than the energies' moved an energy of adsorption by up to 0.005 eV (0.3%), a wider cell (where the site was the same) by 0.04 eV (2.4%), and more held layers by 0.09 eV (5.5%), where the percentages are of those energies' mean size. Its outer atoms shift off their symmetric places, in patterns that lie within 0.02 eV a cell of one another. The film is taken to be this form of the crystal, though it may grow in another, or be amorphous.", "method": "Plane-wave PAW DFT in our DFT code. rev-vdW-DF2 made the structures and vibrations, from starts that learned potentials proposed, and r²SCAN+rVV10, optB88-vdW and RPBE are single points on those structures. optB88-vdW is close kin to rev-vdW-DF2, so their agreement shows little. RPBE has no dispersion, so it binds large fragments too weakly, to the slab and to each other. A star marks what is adsorbed. Energies are electronic, with no zero-point energy unless they say so. PET-MAD ran with D3 dispersion. The slab is W24Si60, with its lowest 48 atoms held, in a cell of 1.24 nm² by 25 Å, with a dipole correction. Its k-mesh is 2×2 shifted for structures and 3×3 for energies, which are extrapolated from a Gaussian smearing of 0.2 eV. Each energy had a search for lower electronic states. rev-vdW-DF2's also tested for a magnet, and the other methods have spin only where it found one. In a bond or a structure the slab's atoms are marked (s) and the layer's (l), and z is from the slab's highest atom under the layer alone. Atoms count as bonded within 1.22 times the sum of their covalent radii plus 0.1 Å, and hollows of different stacking aren't told apart. Wavenumbers are with the slab held still, so by the reduced mass the stretch of a bond to one of its atoms is too low, by up to about half where that atom is much the lighter. The layer is held still too, so the stretch of a heavy atom's bond to one of its light atoms can be several times too low. The layer's copies are spectators, and whatever the equation names is added to them. Every structure has that same count, which stay whole on the slab but are arranged anew, and its energy is taken against the layer alone, as its own search arranged it, which needn't be the lowest way. What is added can squeeze the spectators into the rest of a small cell, which can cost more than on a wide face at this coverage. Only a metal atom that is added, bare or in a complex, may bond to spectators, and not if one of its ligands is their like. Any other bond to one counts as another species, and so as another step. Whether such a layer would form, or last at a process's temperature, isn't tested here.", "the_layer_alone_in_rev-vdW-DF2": {"copies_by_their_bonds": {"N to 2 Si and 1 W": 7, "N to 3 Si": 2}, "it_rebuilds_the_face": "It moves atoms of the slab by up to about 1.2 Å."}, "known_errors": ["Against 9 binding energies of H, O and small molecules on Ru, Rh and Ir, derived from measurements, the mean absolute error was 0.33 eV (29% of the mean size) in rev-vdW-DF2, 0.49 (43%) in r²SCAN+rVV10, 0.33 (29%) in optB88-vdW and 0.29 (25%) in RPBE. In rev-vdW-DF2, all of them were too strong. RPBE's error is mostly that of NH₃ and two alkanes, which it binds too weakly or not at all. In rev-vdW-DF2, 7 differences between them of over 0.2 eV (0.61 on average) were 25% off, and 100% had the right sign. So rev-vdW-DF2 missed our pass mark (0.2 eV and 25%, with differences under 50% off and 85% right in sign). Trends between faces are barely tested. No measured case had a halogen, a precursor or a large ligand, or was on Mo or a compound.", "That check is of clean faces. Among spectators only two values were checked, water's binding among O on Ru and CO's barrier to burning among O on Rh (with 0.44 of a layer, against the measured 0.5), and the mean absolute error was 0.18 eV (20% of the mean size) in rev-vdW-DF2, 0.33 (37%) in r²SCAN+rVV10, 0.18 (21%) in optB88-vdW and 0.27 (30%) in RPBE. These are too few for a pass.", "A lower arrangement may exist. A fragment that is no step's reactant has seldom had such a start.", "Of 161 random states and tops on covered faces, a search twice as long from another seed found one lower by over 0.1 eV for 29 (18%), by 1.12 eV at most, and only a higher one for 25. It found one for 1 of the 2 that had none.", "In 14 random cases with no spin in the narrower cells, VASP's r²SCAN+rVV10 gave the saddles' heights over their two ends within 0.008 eV of this program's on average (1.0% of their mean size), and 0.04 eV at worst."], "search": "The learned potential PET-MAD relaxed 124 starts, and then 64 changes to the lowest. Another learned potential relaxed the lowest again. DFT relaxed 3 of the proposed structures.", "reaction": "Cl(g) → Cl*", "its_energy_eV": {"covered": {"rev-vdW-DF2": -3.83, "r²SCAN+rVV10": -3.95, "optB88-vdW": -3.84, "RPBE": -3.46, "range": "0.49 eV, 13% of their mean size (0.12 eV without RPBE)", "signs": "agree"}, "clean": {"rev-vdW-DF2": -3.82, "r²SCAN+rVV10": -3.93, "optB88-vdW": -3.8, "RPBE": -3.49}}, "rise_from_the_clean_face_eV": {"rev-vdW-DF2": -0.01, "r²SCAN+rVV10": -0.02, "optB88-vdW": -0.04, "RPBE": 0.03, "range": "0.07 eV, of values near zero (0.03 eV without RPBE)", "signs": "too near zero to tell"}, "in_rev-vdW-DF2": {"bonded": "Cl to 1 Si", "bonded_on_the_clean_face": "Cl to 1 Si", "bonds_to_the_slab_Å": {"Cl1–Si(s)": [2.07]}, "bader_charge_e": -0.74, "work_function_eV": {"the_layer_alone": 4.98, "with_it": 5.29}, "to_the_nearest_spectators_Å": ["Cl1–N(l) 3.12", "Cl1–N(l) 3.16", "Cl1–N(l) 3.49"], "structure_Å": "Cl1 0.00 0.00 2.23; Si(s) -0.63 -0.10 0.26; N(l) -2.34 0.53 0.24; N(l) -0.85 -1.81 -0.22; N(l) 2.62 0.48 -0.02"}, "notes_on_the_results": {"doubts": ["Cl*, with the layer, moves an atom of the slab by about 1.35 Å, so it doesn't simply lie on the face as that was cut."]}, "run_times": ["a search for a fragment's layers with the learned potential PET-MAD (102 atoms): 2,433 s on 16 vCPUs (AMD EPYC).", "anneals by molecular dynamics, and relaxations with a learned potential, and not DFT (93 atoms): 105 s on one shared H100.", "relaxations with a learned potential, and not DFT, 2 runs (93 to 94 atoms): 2 s each on one shared H100.", "rev-vdW-DF2 relaxation of a slab in our DFT code, 8 runs (93 to 94 atoms): 59 to 143 s each on 16 vCPUs (AMD EPYC, Intel Xeon).", "rev-vdW-DF2 single point on a slab in our DFT code, with a search for lower electronic states, 4 runs (93 to 94 atoms): 45 to 536 s each on 16 vCPUs (AMD EPYC, Intel Xeon).", "a search for a fragment's poses with the learned potential PET-MAD (85 atoms): 104 s on 16 vCPUs (AMD EPYC).", "a search for a fragment's poses among spectators with the learned potential PET-MAD (94 atoms): 334 s on 16 vCPUs (Intel Xeon).", "r²SCAN+rVV10 single point on a slab in our DFT code, with a search for lower electronic states, 2 runs (93 to 94 atoms): 95 to 107 s each on 16 vCPUs (AMD EPYC).", "optB88-vdW single point on a slab in our DFT code, with a search for lower electronic states, 2 runs (93 to 94 atoms): 46 to 130 s each on 16 vCPUs (AMD EPYC, Intel Xeon).", "RPBE single point on a slab in our DFT code, with a search for lower electronic states, 2 runs (93 to 94 atoms): 30 to 32 s each on 16 vCPUs (AMD EPYC).", "rev-vdW-DF2 force constants of an adsorbate by finite differences in our DFT code (94 atoms): 71 s on 16 vCPUs (AMD EPYC)."]}